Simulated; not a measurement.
{"series": "recombinative desorption, as the reaction changes (crystal: Si; face: (001)-2×1; cover of the other sites: H; site: two neighbouring top atoms that aren't dimerised, of which only the first reacts; top layers: with its top three layers of Ge)", "what_changes": "the reaction", "about": "These values are gathered from the members' own records, and the series may have further members that aren't given here. A pair of members is compared in the methods that have both. The methods disagree on it if two put it in opposite orders, each by more than any stated margin, and it's otherwise too close to tell if one is within that margin. Signs are counted likewise. A percentage is null where the mean size is within the margin. Agreement between methods doesn't show that they're right.", "quantities": [{"quantity": "the barrier from the lowest earlier minimum on the surface to the saddle, in eV", "methods_and_checks": ["Plane-wave PAW DFT on slabs in the DFT code, with no zero-point terms. A learned potential proposed the structures, r²SCAN+rVV10 converged them, and any other method is a single point on those. This sort of step missed our check against measurements. Against 6 measured barriers to the desorption of H₂ from Si, Ge and diamond, and of HCl and HBr from Ge, with zero-point terms added and the lowest of our mechanisms for each, r²SCAN+rVV10 was off by 0.33 eV on average (15% of their mean size), and too high in 4. On the same structures the error was 0.34 eV (15%) in HSE06-D3(BJ), 0.43 eV (19%) in rev-vdW-DF2, 0.49 eV (21%) in RPBE. Of 8 differences over 0.3 eV between those cases, r²SCAN+rVV10 had the right sign in 8, and was off by 0.63 eV (39%) on average. Most of the references rest on desorption peaks with an assumed prefactor, and are uncertain by about 15%. The largest misses, on diamond, are each for one mechanism. RPBE has no dispersion term, so can put a state that dispersion binds, as it does a large adsorbed molecule, far too high. The methods' agreement is therefore also counted without it. A value “on a cluster” is a hybrid's on the slab, corrected to the named method on a cluster that is cut from it, and so isn't independent of that hybrid's."], "members": [{"member": "Cl* + H* → HCl(g), with both atoms from the first of two neighbouring top atoms that aren't dimerised (GeH–Cl and GeH–H)", "r²SCAN+rVV10": 1.83, "CCSD(T) on a cluster": 2.1, "HSE06-D3(BJ)": 1.93, "rev-vdW-DF2": 1.57, "RPBE": 1.52, "ωB97M-V": 2.14}, {"member": "H* + H* → H₂(g), with both atoms from the first of two neighbouring top atoms that aren't dimerised (GeH–H and GeH–H)", "note": "Its own record lists a doubt.", "r²SCAN+rVV10": 1.66, "CCSD(T) on a cluster": 1.83, "HSE06-D3(BJ)": 1.73, "rev-vdW-DF2": 1.5, "RPBE": 1.56, "ωB97M-V": 1.83}], "agreement": {"margin": 0.03, "all methods but CCSD(T) on a cluster and RPBE": {"on_each_member's_sign": {"agree": 2, "disagree": 0}, "on_each_pair's_order": {"agree": 1, "disagree": 0}}, "all methods": {"on_each_member's_sign": {"agree": 2, "disagree": 0}, "on_each_pair's_order": {"agree": 0, "disagree": 1}}, "HSE06-D3(BJ) against r²SCAN+rVV10": {"on_each_member's_sign": {"agree": 2, "disagree": 0}, "on_each_pair's_order": {"agree": 1, "disagree": 0}, "mean_difference": 0.085, "mean_absolute_difference_as_percent_of_the_mean_size": 4.9, "mean_absolute_difference_in_changes_between_members_as_percent_of_their_mean_size": 17.6}, "rev-vdW-DF2 against r²SCAN+rVV10": {"on_each_member's_sign": {"agree": 2, "disagree": 0}, "on_each_pair's_order": {"agree": 1, "disagree": 0}, "mean_difference": -0.21, "mean_absolute_difference_as_percent_of_the_mean_size": 12.0, "mean_absolute_difference_in_changes_between_members_as_percent_of_their_mean_size": 58.8}, "ωB97M-V against r²SCAN+rVV10": {"on_each_member's_sign": {"agree": 2, "disagree": 0}, "on_each_pair's_order": {"agree": 1, "disagree": 0}, "mean_difference": 0.24, "mean_absolute_difference_as_percent_of_the_mean_size": 13.8, "mean_absolute_difference_in_changes_between_members_as_percent_of_their_mean_size": 82.4}, "CCSD(T) on a cluster against r²SCAN+rVV10": {"on_each_member's_sign": {"agree": 2, "disagree": 0}, "on_each_pair's_order": {"agree": 1, "disagree": 0}, "mean_difference": 0.22, "mean_absolute_difference_as_percent_of_the_mean_size": 12.6, "mean_absolute_difference_in_changes_between_members_as_percent_of_their_mean_size": 58.8}, "RPBE against r²SCAN+rVV10": {"on_each_member's_sign": {"agree": 2, "disagree": 0}, "on_each_pair's_order": {"agree": 0, "disagree": 1}, "mean_difference": -0.205, "mean_absolute_difference_as_percent_of_the_mean_size": 11.7, "mean_absolute_difference_in_changes_between_members_as_percent_of_their_mean_size": 123.5}}}, {"quantity": "the largest rise on the whole way from the reactants to the products, any desorption included, in eV", "methods_and_checks": ["Plane-wave PAW DFT on slabs in the DFT code, with no zero-point terms. A learned potential proposed the structures, r²SCAN+rVV10 converged them, and any other method is a single point on those. This sort of step missed our check against measurements. Against 6 measured barriers to the desorption of H₂ from Si, Ge and diamond, and of HCl and HBr from Ge, with zero-point terms added and the lowest of our mechanisms for each, r²SCAN+rVV10 was off by 0.33 eV on average (15% of their mean size), and too high in 4. On the same structures the error was 0.34 eV (15%) in HSE06-D3(BJ), 0.43 eV (19%) in rev-vdW-DF2, 0.49 eV (21%) in RPBE. Of 8 differences over 0.3 eV between those cases, r²SCAN+rVV10 had the right sign in 8, and was off by 0.63 eV (39%) on average. Most of the references rest on desorption peaks with an assumed prefactor, and are uncertain by about 15%. The largest misses, on diamond, are each for one mechanism. RPBE has no dispersion term, so can put a state that dispersion binds, as it does a large adsorbed molecule, far too high. The methods' agreement is therefore also counted without it. A value “on a cluster” is a hybrid's on the slab, corrected to the named method on a cluster that is cut from it, and so isn't independent of that hybrid's."], "members": [{"member": "Cl* + H* → HCl(g), with both atoms from the first of two neighbouring top atoms that aren't dimerised (GeH–Cl and GeH–H)", "r²SCAN+rVV10": 1.83, "CCSD(T) on a cluster": 2.1, "HSE06-D3(BJ)": 1.93, "rev-vdW-DF2": 1.57, "RPBE": 1.52, "ωB97M-V": 2.14}, {"member": "H* + H* → H₂(g), with both atoms from the first of two neighbouring top atoms that aren't dimerised (GeH–H and GeH–H)", "note": "Its own record lists a doubt.", "r²SCAN+rVV10": 1.66, "CCSD(T) on a cluster": 1.83, "HSE06-D3(BJ)": 1.73, "rev-vdW-DF2": 1.5, "RPBE": 1.56, "ωB97M-V": 1.83}], "agreement": {"margin": 0.03, "all methods but CCSD(T) on a cluster and RPBE": {"on_each_member's_sign": {"agree": 2, "disagree": 0}, "on_each_pair's_order": {"agree": 1, "disagree": 0}}, "all methods": {"on_each_member's_sign": {"agree": 2, "disagree": 0}, "on_each_pair's_order": {"agree": 0, "disagree": 1}}, "HSE06-D3(BJ) against r²SCAN+rVV10": {"on_each_member's_sign": {"agree": 2, "disagree": 0}, "on_each_pair's_order": {"agree": 1, "disagree": 0}, "mean_difference": 0.085, "mean_absolute_difference_as_percent_of_the_mean_size": 4.9, "mean_absolute_difference_in_changes_between_members_as_percent_of_their_mean_size": 17.6}, "rev-vdW-DF2 against r²SCAN+rVV10": {"on_each_member's_sign": {"agree": 2, "disagree": 0}, "on_each_pair's_order": {"agree": 1, "disagree": 0}, "mean_difference": -0.21, "mean_absolute_difference_as_percent_of_the_mean_size": 12.0, "mean_absolute_difference_in_changes_between_members_as_percent_of_their_mean_size": 58.8}, "ωB97M-V against r²SCAN+rVV10": {"on_each_member's_sign": {"agree": 2, "disagree": 0}, "on_each_pair's_order": {"agree": 1, "disagree": 0}, "mean_difference": 0.24, "mean_absolute_difference_as_percent_of_the_mean_size": 13.8, "mean_absolute_difference_in_changes_between_members_as_percent_of_their_mean_size": 82.4}, "CCSD(T) on a cluster against r²SCAN+rVV10": {"on_each_member's_sign": {"agree": 2, "disagree": 0}, "on_each_pair's_order": {"agree": 1, "disagree": 0}, "mean_difference": 0.22, "mean_absolute_difference_as_percent_of_the_mean_size": 12.6, "mean_absolute_difference_in_changes_between_members_as_percent_of_their_mean_size": 58.8}, "RPBE against r²SCAN+rVV10": {"on_each_member's_sign": {"agree": 2, "disagree": 0}, "on_each_pair's_order": {"agree": 0, "disagree": 1}, "mean_difference": -0.205, "mean_absolute_difference_as_percent_of_the_mean_size": 11.7, "mean_absolute_difference_in_changes_between_members_as_percent_of_their_mean_size": 123.5}}}, {"quantity": "the reaction energy, in eV", "methods_and_checks": ["Plane-wave PAW DFT on slabs in the DFT code, with no zero-point terms. A learned potential proposed the structures, r²SCAN+rVV10 converged them, and any other method is a single point on those. This sort of step missed our check against measurements. Against 6 measured barriers to the desorption of H₂ from Si, Ge and diamond, and of HCl and HBr from Ge, with zero-point terms added and the lowest of our mechanisms for each, r²SCAN+rVV10 was off by 0.33 eV on average (15% of their mean size), and too high in 4. On the same structures the error was 0.34 eV (15%) in HSE06-D3(BJ), 0.43 eV (19%) in rev-vdW-DF2, 0.49 eV (21%) in RPBE. Of 8 differences over 0.3 eV between those cases, r²SCAN+rVV10 had the right sign in 8, and was off by 0.63 eV (39%) on average. Most of the references rest on desorption peaks with an assumed prefactor, and are uncertain by about 15%. The largest misses, on diamond, are each for one mechanism. RPBE has no dispersion term, so can put a state that dispersion binds, as it does a large adsorbed molecule, far too high. The methods' agreement is therefore also counted without it. A value “on a cluster” is a hybrid's on the slab, corrected to the named method on a cluster that is cut from it, and so isn't independent of that hybrid's."], "members": [{"member": "Cl* + H* → HCl(g), with both atoms from the first of two neighbouring top atoms that aren't dimerised (GeH–Cl and GeH–H)", "r²SCAN+rVV10": 1.41, "CCSD(T) on a cluster": 1.52, "HSE06-D3(BJ)": 1.42, "rev-vdW-DF2": 1.09, "RPBE": 0.72, "ωB97M-V": 1.52}, {"member": "H* + H* → H₂(g), with both atoms from the first of two neighbouring top atoms that aren't dimerised (GeH–H and GeH–H)", "note": "Its own record lists a doubt.", "r²SCAN+rVV10": 0.84, "CCSD(T) on a cluster": 1.07, "HSE06-D3(BJ)": 0.88, "rev-vdW-DF2": 0.51, "RPBE": 0.34, "ωB97M-V": 1.04}], "agreement": {"margin": 0.03, "all methods but CCSD(T) on a cluster and RPBE": {"on_each_member's_sign": {"agree": 2, "disagree": 0}, "on_each_pair's_order": {"agree": 1, "disagree": 0}}, "all methods": {"on_each_member's_sign": {"agree": 2, "disagree": 0}, "on_each_pair's_order": {"agree": 1, "disagree": 0}}, "HSE06-D3(BJ) against r²SCAN+rVV10": {"on_each_member's_sign": {"agree": 2, "disagree": 0}, "on_each_pair's_order": {"agree": 1, "disagree": 0}, "mean_difference": 0.025, "mean_absolute_difference_as_percent_of_the_mean_size": 2.2, "mean_absolute_difference_in_changes_between_members_as_percent_of_their_mean_size": 5.3}, "rev-vdW-DF2 against r²SCAN+rVV10": {"on_each_member's_sign": {"agree": 2, "disagree": 0}, "on_each_pair's_order": {"agree": 1, "disagree": 0}, "mean_difference": -0.325, "mean_absolute_difference_as_percent_of_the_mean_size": 28.9, "mean_absolute_difference_in_changes_between_members_as_percent_of_their_mean_size": 1.8}, "ωB97M-V against r²SCAN+rVV10": {"on_each_member's_sign": {"agree": 2, "disagree": 0}, "on_each_pair's_order": {"agree": 1, "disagree": 0}, "mean_difference": 0.155, "mean_absolute_difference_as_percent_of_the_mean_size": 13.8, "mean_absolute_difference_in_changes_between_members_as_percent_of_their_mean_size": 15.8}, "CCSD(T) on a cluster against r²SCAN+rVV10": {"on_each_member's_sign": {"agree": 2, "disagree": 0}, "on_each_pair's_order": {"agree": 1, "disagree": 0}, "mean_difference": 0.17, "mean_absolute_difference_as_percent_of_the_mean_size": 15.1, "mean_absolute_difference_in_changes_between_members_as_percent_of_their_mean_size": 21.1}, "RPBE against r²SCAN+rVV10": {"on_each_member's_sign": {"agree": 2, "disagree": 0}, "on_each_pair's_order": {"agree": 1, "disagree": 0}, "mean_difference": -0.595, "mean_absolute_difference_as_percent_of_the_mean_size": 52.9, "mean_absolute_difference_in_changes_between_members_as_percent_of_their_mean_size": 33.3}}}]}